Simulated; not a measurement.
{"formula": "ZrO2", "space_group": "Pca2_1", "property": "a dopant's or impurity's charge states, levels and formation energy", "of": {"defect": "In on Zr's site"}, "series": ["Guests on Zr's site in ZrO2 (Pca2_1)", "In on Zr's site in different crystals"], "results": {"r²SCAN": {"method": {"name": "r²SCAN supercell at one k-point, searched from several starting structures in PBEsol, corrected for its size, and set against HSE06's band edges, with the energies of the states that are stable or nearly so from a larger supercell of 192 atoms", "program": "VASP 6.6.1 for the supercells and the alignment of the band edges, and our DFT code for the host's permittivities, gap in HSE06 and competing phases, with our own scripts for the search, the relaxations and the size correction", "known_error": "As it's run here, 23 levels of single acceptors were 0.20 eV from measured ones on average, or 48% of their mean depth, and mostly too deep. It gave no value for 1 more, which may be the harder ones. The tests of the method as it's run here weren't blind: the calculation, and our rules for which values count, were refined after results on those cases had been seen, though nothing was fitted to them. With earlier builds and no larger supercell, a blind test missed our pass mark on 15 acceptors, whose depths were 0.20 eV from measured ones on average (75% of the mean depth), and mostly too large. Localised holes have come out as much as 0.8 eV too deep, which for Zn in Ga₂O₃ was 108% of the measured depth. Formation energies were checked only for 8 interstitial 3d metals in Si, and were 0.43 eV (16%) from measured ones on average, and mostly too low.", "formation_energies": "They are VASP's, all lowered by 0.07 eV, which is our DFT code's difference from it on single points at a charge of −1, each with its own elements. That is because VASP's PAW files here are lighter."}, "values": {"host_band_gap_in_HSE06_eV": 5.5, "stable_charges": [1, 0, -1], "transition_levels": [{"charges": "+1/0", "rests_on": "the carrier's orbital in the distorted cell without it, which avoids self-interaction", "above_valence_band_eV": 0.7, "below_conduction_band_eV": 4.8}, {"charges": "0/-1", "rests_on": "the carrier's orbital in the distorted cell without it, which avoids self-interaction", "above_valence_band_eV": 0.8, "below_conduction_band_eV": 4.7, "kind": "hole localised at the defect"}], "formation_energy_with_fermi_level_at_valence_band_top_eV": {"+1": 1.32, "0": 2.02, "-1": 2.83}, "formation_energy_with_fermi_level_in_mid_gap_eV": 0.08, "growth_for_these_energies": {"favours_the_defect": "most", "chemical_potentials_from_elements_at_0_K_eV": {"In": -2.98, "Zr": -8.99}, "in_equilibrium_with": ["O₂ gas at 1000 K and 1 bar", "solid In₂O₃ from the Materials Project"]}, "unpaired_electrons": {"+1": 0, "0": 1, "-1": 0}, "capture_of_a_carrier": {"charge_before": 0, "captures": "electron", "zero_phonon_line_eV": 4.69, "relaxation_energy_eV": 1.07, "mean_phonon_energy_meV": 53, "huang_rhys_factor": 20.2, "classical_barrier_to_nonradiative_capture_eV": 3.09, "emission_peak_if_radiative_eV": 3.63, "emission_width_at_300_K_eV": 0.64}, "further_charges_may_be_stable": true}, "bader_charges": {"method": "Bader's partition of r²SCAN's density in our DFT code, on VASP's structures and spins, in units of e. They are usually much smaller than formal charges.", "by_the_cell's_charge": {"+1": {"guest": 2.04, "atom_that_it_replaces": 2.69, "nearest_neighbours": [{"element": "O", "count": 7, "mean_charge": -1.16, "in_the_perfect_crystal": -1.35}]}, "−1": {"atom_that_it_replaces": 2.69, "nearest_neighbours": [{"element": "O", "count": 7, "mean_charge": -1.33, "in_the_perfect_crystal": -1.35}]}}}, "second_code": {"method": "Our DFT code repeated the stable states in r²SCAN as single points on VASP's structures and spins, with its own PAW files and its own energies of the elements. It then searched each for a lower electronic state, with the spin free and the atoms held. The structures, the band edges, any change in a larger supercell and any hydrogen-like estimate are taken from the first calculation, so those aren't checked. For a localised carrier only the closed shell at its structure was repeated, since its energy is taken from that.", "levels_above_valence_band": {"(+1/0)": {"VASP_eV": 0.7, "dft_eV": 0.76, "difference_as_percent_of_the_gap": 1.1}, "(0/−1)": {"VASP_eV": 0.8, "dft_eV": 0.8, "difference_as_percent_of_the_gap": -0.1}}, "formation_energy_from_the_elements_in_mid_gap": {"VASP_eV": 6.16, "dft_eV": 6.09, "difference_as_percent": -1.2}, "search_by_charge": {"+1": "It found no state more than 0.05 eV lower.", "−1": "It found no state more than 0.05 eV lower."}}}, "HSE06": {"method": {"name": "HSE06 supercell at one k-point, with the atoms relaxed from where r²SCAN left them after a search in PBEsol, and corrected for its size, with r²SCAN's changes of energy in a larger supercell of 192 atoms", "program": "Our DFT code, after the semilocal runs in VASP 6.6.1, with our own scripts for the search, the relaxations and the size correction", "known_error": "As it's run here, 22 levels of single acceptors were 0.12 eV from measured ones on average, or 29% of their mean depth. It gave no value for 2 more, which may be the harder ones. The tests of the method as it's run here weren't blind: the calculation, and our rules for which values count, were refined after results on those cases had been seen, though nothing was fitted to them. It usually binds a localised hole less deeply than the study in r²SCAN does."}, "values": {"host_band_gap_eV": 5.53, "stable_charges": [1, -1], "transition_levels": [{"charges": "+1/-1", "above_valence_band_eV": 0.93, "below_conduction_band_eV": 4.59}], "further_charges_may_be_stable": true}}, "DD-RSH-CAM": {"method": {"name": "DD-RSH-CAM supercell at one k-point, with the atoms relaxed from where r²SCAN left them after a search in PBEsol, and corrected for its size, with r²SCAN's changes of energy in a larger supercell of 192 atoms", "program": "Our DFT code, after the semilocal runs in VASP 6.6.1, with our own scripts for the search, the relaxations and the size correction", "known_error": "As it's run here, 20 levels of single acceptors were 0.53 eV from measured ones on average, or 122% of their mean depth, and mostly too deep. We count that as a miss. It gave no value for 4 more, which may be the harder ones. The tests of the method as it's run here weren't blind: the calculation, and our rules for which values count, were refined after results on those cases had been seen, though nothing was fitted to them. Localised holes have come out over 1 eV too deep, which for Li in MgO is over 150% of the measured depth."}, "values": {"host_band_gap_eV": 6.48, "stable_charges": [1, -1], "transition_levels": [{"charges": "+1/-1", "above_valence_band_eV": 1.61, "below_conduction_band_eV": 4.87}], "further_charges_may_be_stable": true}}}, "formation_energy_from_the_elements_in_mid_gap": {"about": "The guest comes from its element at 0 K, and any atom that it replaces returns to its own, so no compound limits their chemical potentials. The Fermi level is in the middle of HSE06's gap, and each method has its own lowest charge there. The elements have r²SCAN's structures and magnetic orders in each method, but for weak moments and moves worth under 0.05 eV, and any change that r²SCAN found in a larger supercell is added in each. Unless it's noted otherwise, the r²SCAN and rev-vdW-DF2 values are VASP's, shifted by our DFT code's difference from it on single points in r²SCAN. The HSE06 value comes from the same code and supercells as its levels, with no dispersion forces. The rev-vdW-DF2 value comes from single points in VASP on r²SCAN's structures and spins, at each charge within 0.5 eV of the lowest in r²SCAN. HSE06's and rev-vdW-DF2's formation energies haven't been checked against measurements. HSE06's value rests on elemental Zr, and a hybrid is poorly suited to a metal with partly filled d bands.", "r²SCAN": {"program": "VASP, shifted towards our DFT code", "charge": -1, "energy_eV": 6.09}, "HSE06": {"program": "our DFT code", "charge": -1, "energy_eV": 6.33, "by_charge_with_fermi_level_at_valence_band_top_eV": {"+1": 7.23, "−1": 9.1}}, "rev-vdW-DF2": {"program": "VASP, shifted towards our DFT code", "charge": -1, "energy_eV": 6.0}, "agreement": {"on_the_sign": "they agree", "spread_eV": 0.33, "spread_as_percent_of_the_mean_size": 5}}, "explaining_quantities": {"about": "These are for the first supercell, and the charges that came out stable, except those whose energy is only an estimate. Each functional relaxes from the last one's structure, and stops once it's predicted to gain under 8 meV more (16 in r²SCAN, after its first step), so distances may be a few hundredths of an Å off its own minimum, or still the last one's. One k-point can split bonds that should be equal, by as much as 6% for a soft centre in a narrow gap, and so a splitting of that size doesn't show a real distortion. A guest's move off its site may be false too. Orbitals are Kohn–Sham ones at the supercell's one k-point, which misses the band edges, and count from that functional's own valence-band top with no correction for the cell's charge, so they aren't transition levels. The nearest atoms needn't all be bonded.", "host_band_edges_on_r²SCAN's_structure_with_the_mean_potentials_aligned": {"r²SCAN": {"valence_band_top_eV": 0.0, "conduction_band_bottom_eV": 4.39}, "HSE06": {"valence_band_top_eV": -0.73, "conduction_band_bottom_eV": 4.77}}, "host_static_permittivity_in_r²SCAN_principal_values": [21.9, 27.6, 28.1], "r²SCAN": {"moments_and_shares": "within VASP's atomic spheres", "nearest_atoms_of_the_replaced_atom_Å": {"O": [2.04, 2.13, 2.14, 2.16, 2.16, 2.26, 2.26]}, "by_charge": {"+1": {"nearest_atoms_Å": {"O": [2.06, 2.16, 2.18, 2.23, 2.26, 2.41]}, "guest_off_its_site_Å": 0.29, "largest_move_of_a_host_atom_Å": 0.95, "the_cell's_moment_μB": 0, "highest_filled_orbital": {"eV": -0.07, "percent_on_the_guest": 0}, "lowest_empty_orbital": {"eV": 3.36, "percent_on_the_guest": 1}}, "0": {"nearest_atoms_Å": {"O": [2.13, 2.13, 2.2, 2.21, 2.22, 2.24, 2.38]}, "guest_off_its_site_Å": 0.1, "largest_move_of_a_host_atom_Å": 0.11, "percent_of_the_trapped_carrier_on_the_guest": 0}, "-1": {"nearest_atoms_Å": {"O": [2.08, 2.15, 2.21, 2.22, 2.24, 2.3, 2.38]}, "guest_off_its_site_Å": 0.05, "largest_move_of_a_host_atom_Å": 0.12, "the_cell's_moment_μB": 0, "highest_filled_orbital": {"eV": -0.07, "percent_on_the_guest": 0}, "lowest_empty_orbital": {"eV": 4.45, "percent_on_the_guest": 0}}}}, "HSE06": {"moments_and_shares": "Hirshfeld's and Voronoi's, in our DFT code", "nearest_atoms_of_the_replaced_atom_Å": {"O": [2.04, 2.13, 2.13, 2.15, 2.16, 2.26, 2.29]}, "by_charge": {"+1": {"nearest_atoms_Å": {"O": [2.05, 2.16, 2.17, 2.23, 2.29, 2.47]}, "guest_off_its_site_Å": 0.29, "largest_move_of_a_host_atom_Å": 1.05, "the_cell's_moment_μB": 0, "highest_filled_orbital": {"eV": -0.07, "percent_on_the_guest": 0}, "lowest_empty_orbital": {"eV": 5.24, "percent_on_the_guest": 2}}, "-1": {"nearest_atoms_Å": {"O": [2.1, 2.16, 2.21, 2.22, 2.24, 2.3, 2.43]}, "guest_off_its_site_Å": 0.05, "largest_move_of_a_host_atom_Å": 0.12, "the_cell's_moment_μB": 0, "highest_filled_orbital": {"eV": -0.06, "percent_on_the_guest": 0}, "lowest_empty_orbital": {"eV": 5.59, "percent_on_the_guest": 1}}}}, "DD-RSH-CAM": {"moments_and_shares": "Hirshfeld's and Voronoi's, in our DFT code", "nearest_atoms_of_the_replaced_atom_Å": {"O": [2.04, 2.12, 2.12, 2.13, 2.17, 2.26, 2.32]}, "by_charge": {"+1": {"nearest_atoms_Å": {"O": [2.02, 2.05, 2.15, 2.16, 2.21, 2.31, 2.51]}, "guest_off_its_site_Å": 0.29, "largest_move_of_a_host_atom_Å": 1.1, "the_cell's_moment_μB": 0, "highest_filled_orbital": {"eV": -0.07, "percent_on_the_guest": 0}, "lowest_empty_orbital": {"eV": 6.3, "percent_on_the_guest": 3}}, "-1": {"nearest_atoms_Å": {"O": [2.09, 2.15, 2.19, 2.22, 2.23, 2.31, 2.48]}, "guest_off_its_site_Å": 0.05, "largest_move_of_a_host_atom_Å": 0.12, "the_cell's_moment_μB": 0, "highest_filled_orbital": {"eV": -0.08, "percent_on_the_guest": 0}, "lowest_empty_orbital": {"eV": 6.54, "percent_on_the_guest": 0}}}}}, "structure": {"host": {"relaxed_in": "r²SCAN", "relaxed_by": "our DFT code", "cell": {"a": 5.286, "b": 5.072, "c": 5.097}, "sites": [["Zr", "4a", 0.0306, 0.2335, 0], ["O", "4a", 0.1342, 0.4323, 0.3583], ["O", "4a", 0.2294, 0.9637, 0.7512]], "starting_structure": "a calculated one from the Materials Project"}, "defect_in_r²SCAN": {"supercell_vectors_Å": [[10.572, 0.0, 0.0], [5.286, -10.144, 0.0], [5.286, 0.0, -10.195]], "the_16_nearest_atoms_from_the_guest_by_charge_Å": {"+1": [["O", -1.4, -0.85, 1.2], ["O", 0.13, 1.81, -0.98], ["O", 1.35, -1.22, 1.17], ["O", 1.18, -1.13, -1.45], ["O", 0.62, 1.2, 1.78], ["O", -1.57, -0.77, -1.43], ["O", 1.62, 1.47, -1.02], ["O", -1.97, 1.87, 1.54], ["Zr", -0.27, -2.17, 2.44], ["O", -0.78, -3.08, -0.85], ["Zr", -2.62, -2.14, -0.15], ["Zr", 2.38, 0.24, 2.4], ["Zr", -0.26, -2.11, -2.7], ["Zr", 2.72, -2.13, -0.17], ["Zr", 2.38, 0.18, -2.79], ["O", -3.39, 1.27, -0.9]], "0": [["O", -0.97, 1.71, -0.82], ["O", -1.46, -0.96, 1.22], ["O", 1.73, 1.09, -0.82], ["O", 1.07, -1.38, -1.36], ["O", 0.52, 1.08, 1.87], ["O", 1.25, -1.36, 1.26], ["O", -1.67, -0.99, -1.38], ["O", -2.15, 1.79, 1.78], ["Zr", 2.27, 0.06, 2.5], ["Zr", -0.37, -2.3, 2.48], ["Zr", 2.26, 0.06, -2.61], ["Zr", 2.6, -2.31, -0.08], ["Zr", -0.36, -2.29, -2.61], ["O", -0.92, -3.32, -0.79], ["Zr", -2.69, -2.3, -0.07], ["O", 0.51, 1.08, -3.37]], "-1": [["O", -0.9, 1.71, -0.78], ["O", -1.41, -1.04, 1.24], ["O", 1.8, 1.0, -0.8], ["O", 0.56, 0.99, 1.9], ["O", 1.09, -1.44, -1.33], ["O", 1.27, -1.43, 1.27], ["O", -1.64, -1.08, -1.35], ["O", -2.1, 1.67, 1.8], ["Zr", 2.31, -0.03, 2.51], ["Zr", 2.3, -0.04, -2.58], ["Zr", -0.32, -2.39, 2.5], ["O", 0.55, 0.98, -3.34], ["Zr", -0.32, -2.38, -2.57], ["Zr", 2.63, -2.39, -0.05], ["Zr", -2.64, -2.4, -0.04], ["O", -0.87, -3.42, -0.76]]}}}, "notes": {"on all the methods": ["Charges from +1 to −3 were calculated, in a supercell of 96 atoms whose images lie 10.6 Å apart. There, at one mean-value k-point, away from Γ, VASP relaxed 77 defect structures with PBEsol, and then, with r²SCAN, the best at each charge that the defect held. A relaxation stops, often at its first step in the second functional, once it is predicted to gain under 4 meV more in the first or 8 meV in the second (16 after its first step), and that gain is counted. One that runs out of steps may have up to 50 meV left. The size correction (after Kumagai and Oba) uses a static permittivity of 22 to 28 by axis. Of the structures in PBEsol, 16 began from random distortions, at charges of +1 and −1, and nine of these came to no usable end. Where PBEsol left other forms near the best there, the lowest few were relaxed in r²SCAN too. Last, at +1, 16 in PBEsol began with two of the host's O atoms joined. That stage found no clearly lower state that is counted.", "The search didn't go past a charge of +1, at which two O are bonded to each other. Such a state can often take a further hole, so a higher charge may be stable.", "This In has no valence electron left to give once the defect's charge is −1, so at +1 the further holes are on the host's atoms.", "Only the nearest neighbours are listed, so longer bonds may be left out.", "Every value leaves out spin–orbit coupling, which in r²SCAN hardly changes the host's gap.", "The host was relaxed with its symmetry kept. On a coarser k-mesh that both codes took, VASP's gap with the supercell's PAW files differs from our DFT code's in HSE06 by +0.004 eV (+0.1%), and in DD-RSH-CAM by +0.013 eV (+0.2%).", "DD-RSH-CAM's share of exact exchange comes from the electronic permittivity in r²SCAN, and wasn't made self-consistent. Fitted to the screening in the random-phase approximation on r²SCAN's bands, its inverse range is 1.49 Å⁻¹.", "The search can still miss a lower structure. In 91 settled defects of a random sample, twelve further random starting structures at each charge that they held lowered the least energy at some Fermi level by over 0.1 eV in 11, in r²SCAN's first supercell. The median of those falls was 0.4 eV (17% of the gap), and the largest 1.9 eV. Counting unstable charges too, 27 of 424 states fell by over 0.1 eV. This record's values include no such further random structures.", "To scale any error here, 0.1 eV is 1.8% of this crystal's gap in HSE06. The tests and other runs of ours that the methods' notes cite mostly used earlier builds of the programs."], "on r²SCAN": ["Aligned by the mean electrostatic potential, HSE06's valence-band top lies 0.73 eV below r²SCAN's, and its conduction-band bottom 0.38 eV above r²SCAN's, whose gap is 4.39 eV with the supercell's settings. Unless it is said below, a deep level stays put while those edges move, so its depth changes by that edge's shift.", "With r²SCAN, VASP also relaxed the states that are stable or nearly so in a larger supercell, of 192 atoms whose images lie 14.4 Å apart, and corrected them likewise. That changed their energies by −0.03 eV at +1, +0.01 eV at 0 with the hole trapped and 0.00 eV at −1. The results include those changes, while the structures and the relaxation that follows a capture are the first cell's. Any other charge takes the change of the nearest one that was repeated without a trapped carrier. Counting from the valence-band top, the first cell alone gave (+1/0) at 0.66 eV; (0/−1) at 0.81 eV.", "At the level (0/−1) the hole is localised on a single O (one with 1 In and 2 Zr neighbours). Its energy is taken from the orbital that it empties, in the distorted cell with that orbital filled, since r²SCAN would spread it out, and moves with the valence-band top from r²SCAN to HSE06.", "At a charge of −1, it has 7 O at 2.08 to 2.38 Å, where Zr had 7 O at 2.04 to 2.27 Å. At a charge of 0 the defect has the localised hole. 70% of its orbital is on one O, with 12% on another O nearby. The first O's bond to In, of 2.08 Å, lengthens by 0.05 Å, and its 2 bonds to Zr, of 2.11 Å, lengthen by 0.15 Å.", "At a charge of 0 the defect can capture an electron from the conduction-band bottom, which frees 4.69 eV. The atoms then move, by 2.3 amu^½ Å in mass-weighted distance, and give 1.07 eV to phonons, so the emission peaks at 3.63 eV. Of that relaxation, 0.30 eV is the correction for the cell's size, mostly for the ions' polarisation beyond it. The motion and its forces are only those within the cell. By the forces that set off that motion, the phonons' mean energy is 53 meV, and so the Huang–Rhys factor is 20. That makes the band 0.56 eV wide at half its height in the cold, and 0.64 eV at 300 K. The two states' parabolas cross 3.1 eV up, which is the classical barrier to capture without light. Any error in HSE06's gap passes into these energies. Stiff modes rule the phonons' mean energy, so the Huang–Rhys factor is a lower bound. The electron is taken from its band's edge, though by this method it first traps itself in this crystal, by perhaps 0.28 eV, which would lower the zero-phonon line by as much. In our tests of an earlier version of this method in GaN, emission peaks were 0.15 to 0.9 eV too low, or 4 to 26% of its gap.", "By this method a hole also traps itself in the perfect crystal, by 0.52 eV, so no more than the rest of its depth binds it to the defect.", "O₂ is taken as no richer than at 1000 K and 1 bar, and all else is at 0 K. With the Fermi level less than 2.67 eV below the conduction-band bottom its energy is below zero, so it would form until it had pushed the Fermi level back.", "The charge 0 is stable by only 0.05 eV, which is within this method's error, so it may not be stable at all. HSE06 often makes so wide a gap too narrow, by a few tenths of an eV or, in the widest, by over 2 eV, so levels may lie further from one edge or both than is given, and one just inside the true gap may be missed. The edges' error also passes into the formation energies of charged states, and of those with a shallow or localised carrier.", "The chemical potentials rest on energies at 0 K in r²SCAN, by our DFT code, of the elements, the host and any competing phases, each relaxed within its symmetry and searched for lower magnetic states in small cells. Those phases were picked from lists of known and predicted crystals by earlier calculations and learned potentials' estimates, so one may have been missed. Unmeasured cells that seem to be only the host with a little of the guest weren't counted.", "Between the charges +1 and −1 this In's Bader charge changes by only 0.01 e, so the carriers that make that difference probably lie mostly on the host's atoms."], "on HSE06": ["Our DFT code then relaxed the perfect cell and three of the defect's structures in HSE06, on the same lattice. The perfect cell's atoms moved by up to 0.02 Å, which gained 0.05 eV, and the defect's structures were given the same moves beforehand. The valence-band top and the gap of 5.53 eV are HSE06's by our DFT code for the crystal's own cell, whose atoms were relaxed likewise, but on a k-mesh and with its symmetry kept. That widened the gap by 0.03 eV.", "At each structure's end our DFT code searched for a lower electronic state, with the net spin free. The atoms were held in that search, so it can miss a state that is lower only once they have moved. For the states that count it found none more than 0.03 eV lower.", "With r²SCAN, VASP also relaxed the states that are stable or nearly so in a larger supercell, of 192 atoms whose images lie 14.4 Å apart, and corrected them likewise. That changed their energies by −0.03 eV at +1, +0.01 eV at 0 and 0.00 eV at −1. HSE06 wasn't run in that cell, and its energies at those charges are given the same changes. Any other charge takes the change of the nearest one that was repeated without a trapped carrier. Where its own hole is spread and not trapped, that state takes the change of the one without it.", "As the Fermi level rises through the gap, the defect's charge goes from +1 to −1. (+1/−1) lies 0.93 eV above the valence-band top and 4.59 eV below the conduction-band bottom. It takes more than one electron at once (negative U), and there the charge 0 lies 0.30 eV higher.", "Counting from the valence-band top, the study from r²SCAN's energies, in HSE06's gap of 5.50 eV on r²SCAN's structure, has (+1/0) at 0.70 eV; (0/−1) at 0.80 eV. That study's energy at a charge of 0 isn't plain r²SCAN's, whose self-interaction tends to spread a carrier. The trapped hole's energy is taken from its orbital, as calculated in the same structure without that carrier.", "At a charge of −1, it has 7 O at 2.10 to 2.43 Å, where Zr had 7 O at 2.04 to 2.29 Å.", "The defect's own relaxation in HSE06 gained 0.08 eV at +1, 0.02 eV at 0 and 0.01 eV at −1. With self-interaction taken out, the study in r²SCAN traps a hole 0.80 eV from the valence-band top, at a charge of 0. Methods can differ by half an eV or more on such a carrier, even on one structure.", "The following capture's numbers are only for information, and aren't settled, since one of its two states isn't counted as stable. At a charge of 0 the defect can capture an electron from the conduction-band bottom, which frees 4.90 eV. The atoms then move, by 2.5 amu^½ Å in mass-weighted distance, and give 1.24 eV to phonons, so the emission peaks at 3.66 eV. Of that relaxation, 0.31 eV is the correction for the cell's size, mostly for the ions' polarisation beyond it. The motion and its forces are only those within the cell. By the forces that set off that motion, the phonons' mean energy is 52 meV, and so the Huang–Rhys factor is 24. That makes the band 0.60 eV wide at half its height in the cold, and 0.68 eV at 300 K. The two states' parabolas cross 2.7 eV up, which is the classical barrier to capture without light. Any error in HSE06's gap passes into these energies. This capture is at the level (0/−1), 0.63 eV above the valence-band top and 4.90 eV below the conduction-band bottom. That isn't among the levels above, since the state at a charge of 0 misses being stable by 0.30 eV where it comes nearest. In that state, with one unpaired electron and 76% of the atoms' spin on one O, it has 7 O at 2.12 to 2.42 Å, where Zr had 7 O at 2.04 to 2.29 Å.", "HSE06 often makes so wide a gap too narrow, by a few tenths of an eV or, in the widest, by over 2 eV, so levels may lie further from one edge or both than is given, and one just inside the true gap may be missed."], "on DD-RSH-CAM": ["Our DFT code then relaxed the perfect cell and three of the defect's structures in DD-RSH-CAM, on the same lattice. The perfect cell's atoms moved by up to 0.06 Å, which gained 0.20 eV, and the defect's structures were given the same moves beforehand. The valence-band top and the gap of 6.48 eV are DD-RSH-CAM's by our DFT code for the crystal's own cell, whose atoms were relaxed likewise, but on a k-mesh and with its symmetry kept. That widened the gap by 0.08 eV. DD-RSH-CAM's share of exact exchange falls from 100% at short range to 20% at long range, which is the inverse of the crystal's electronic permittivity, and is half way between at 0.3 Å. Where a band edge is made of d levels whose shell isn't full, DD-RSH-CAM's gap can be far too wide: by 1 to 3 eV in the monoxides from MnO to NiO (Liu et al., 2020, J. Phys.: Condens. Matter 32, 015502). In our tests it is 0.7 eV too wide in TiO₂, whose shell is empty, and in LiCoO₂, whose cobalt has no moment, it is 6.5 eV where HSE06 gives 4.2.", "At each structure's end our DFT code searched for a lower electronic state, with the net spin free. The atoms were held in that search, so it can miss a state that is lower only once they have moved. For the states that count it found none more than 0.03 eV lower.", "With r²SCAN, VASP also relaxed the states that are stable or nearly so in a larger supercell, of 192 atoms whose images lie 14.4 Å apart, and corrected them likewise. That changed their energies by −0.03 eV at +1, +0.01 eV at 0 and 0.00 eV at −1. DD-RSH-CAM wasn't run in that cell, and its energies at those charges are given the same changes. Any other charge takes the change of the nearest one that was repeated without a trapped carrier. Where its own hole is spread and not trapped, that state takes the change of the one without it.", "As the Fermi level rises through the gap, the defect's charge goes from +1 to −1. (+1/−1) lies 1.61 eV above the valence-band top and 4.87 eV below the conduction-band bottom. It takes more than one electron at once (negative U), and there the charge 0 lies 0.17 eV higher.", "Counting from the valence-band top, the study from r²SCAN's energies, in HSE06's gap of 5.5 eV, has (+1/0) at 0.70 eV; (0/−1) at 0.80 eV. That puts (+1/0) 4.80 eV and (0/−1) 4.69 eV below HSE06's conduction-band bottom. That study's energy at a charge of 0 isn't plain r²SCAN's, whose self-interaction tends to spread a carrier. The trapped hole's energy is taken from its orbital, as calculated in the same structure without that carrier.", "The defect's own relaxation in DD-RSH-CAM gained 0.13 eV at +1, 0.05 eV at 0 and 0.02 eV at −1. With self-interaction taken out, the study in r²SCAN traps a hole 0.80 eV from the valence-band top, at a charge of 0. Methods can differ by half an eV or more on such a carrier, even on one structure.", "The following capture's numbers are only for information, and aren't settled, since one of its two states isn't counted as stable. At a charge of 0 the defect can capture an electron from the conduction-band bottom, which frees 5.03 eV. The atoms then move, by 2.8 amu^½ Å in mass-weighted distance, and give 1.39 eV to phonons, so the emission peaks at 3.64 eV. Of that relaxation, 0.32 eV is the correction for the cell's size, mostly for the ions' polarisation beyond it. The motion and its forces are only those within the cell. By the forces that set off that motion, the phonons' mean energy is 52 meV, and so the Huang–Rhys factor is 27. That makes the band 0.63 eV wide at half its height in the cold, and 0.72 eV at 300 K. The two states' parabolas cross 2.4 eV up, which is the classical barrier to capture without light. Any error in DD-RSH-CAM's gap passes into these energies. This capture is at the level (0/−1), 1.44 eV above the valence-band top and 5.03 eV below the conduction-band bottom. That isn't among the levels above, since the state at a charge of 0 misses being stable by 0.17 eV where it comes nearest."]}, "run_times": ["HSE06 single point, with a search for lower states, in our DFT code (96 atoms): 512 s on 8 vCPUs (AMD EPYC).", "HSE06 relaxation, with a search for lower states, in our DFT code (96 atoms): 405 s on 8 vCPUs (AMD EPYC).", "HSE06 band edges of the host in our DFT code (12 atoms): 16 s on 16 vCPUs (AMD EPYC).", "HSE06 relaxation of the host's own cell in our DFT code (12 atoms): 37 s on 8 vCPUs (AMD EPYC).", "HSE06 band edges of the host in our DFT code (12 atoms): 73 s on 8 vCPUs (Intel Xeon).", "HSE06 relaxation, with a search for lower states, in our DFT code, 3 runs (96 atoms): 18 to 59 s each on one H200.", "DD-RSH-CAM single point, with a search for lower states, in our DFT code (96 atoms): 825 s on 8 vCPUs (AMD EPYC).", "DD-RSH-CAM relaxation, with a search for lower states, in our DFT code (96 atoms): 855 s on 8 vCPUs (AMD EPYC).", "DD-RSH-CAM band edges of the host in our DFT code (12 atoms): 26 s on 16 vCPUs (AMD EPYC).", "DD-RSH-CAM relaxation of the host's own cell in our DFT code (12 atoms): 79 s on 8 vCPUs (AMD EPYC).", "DD-RSH-CAM band edges of the host in our DFT code (12 atoms): 36 s on 8 vCPUs (AMD EPYC).", "DD-RSH-CAM relaxation, with a search for lower states, in our DFT code, 3 runs (96 atoms): 30 to 55 s each on one H200.", "HSE06 single point, with a search for lower states, in our DFT code (96 atoms): 10 s on one H200.", "DD-RSH-CAM single point, with a search for lower states, in our DFT code (96 atoms): 13 s on one H200.", "HSE06 single point of a reference in our DFT code, 2 runs (1 to 2 atoms): 26 to 41 s each on 8 vCPUs (AMD EPYC).", "r²SCAN single point, with a search for lower states, in our DFT code, 4 runs (96 atoms): 76 to 146 s each on 8 vCPUs (AMD EPYC).", "r²SCAN single point of a reference in our DFT code, 2 runs (1 to 2 atoms): 4 to 8 s each on 8 vCPUs (AMD EPYC)."]}